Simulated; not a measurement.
{"formula": "CsMnInI4", "space_group": "P2_1/m", "property": "magnetic ground state among collinear orders", "method": {"name": "r²SCAN+U+rVV10 (U = 1.7 eV on Mn)", "program": "dft", "known_error": "On oxides and halides with a U in our tests, it told rightly whether a magnet has a net moment or is an antiferromagnet in 158 of 184, missed measured ordered moments by 0.3 μB on average, and gave an order to 10 of 11 that really have none. Its competing phases and elements may have used any of our builds. Put on one zero, their energies agreed within 0.13 meV per atom in nine of ten, but about one magnetic run in fifty ended in another state."}, "notes": ["The moments are spins alone, and a site's is that within a sphere whose radius is about 0.4 of its atom's shortest bond.", "The values with spin–orbit coupling rest on a further run, with no atom moved and the spins started along c. All the others leave it out.", "In our tests on five chlorides and bromides, the gap in r²SCAN with a U was up to 1.5 eV too narrow.", "With spin–orbit coupling a gap in r²SCAN+U+rVV10 is usually too narrow, so it needn't be nearer the real one than the gap without."], "caution": "Some of these results are doubtful; see the notes after them.", "values": {"magnetic_order": "antiferromagnetic", "kind_of_order_is_decided_in_this_method": true, "net_moment_μB_per_formula_unit": 0.0, "site_moments_μB": {"Mn": [4.48, -4.48]}, "with_spin_orbit": {"sizes_of_spin_moments_μB": {"Mn": 4.48}}, "without_it_on_the_same_k_points": {"sizes_of_spin_moments_μB": {"Mn": 4.48}}, "list_of_orders": [{"order": "the ground state's order (spins opposed in half of the Mn–Mn pairs at 6.64 Å, half at 6.82 Å and half at 7.56 Å)", "energy_meV_per_magnetic_atom": -1.2}, {"order": "spins opposed in none of the Mn–Mn pairs at 6.64 Å, none at 6.82 Å and all at 7.56 Å", "energy_meV_per_magnetic_atom": -1.1}, {"order": "spins opposed in all of the Mn–Mn pairs at 6.64 Å, all at 6.82 Å and all at 7.56 Å", "energy_meV_per_magnetic_atom": -1.0}, {"order": "spins opposed in none of the Mn–Mn pairs at 6.64 Å, all at 6.82 Å and all at 7.56 Å", "energy_meV_per_magnetic_atom": -0.8}, {"order": "parallel spins", "energy_meV_per_magnetic_atom": 0}]}, "structure": {"cell": {"a": 7.792, "b": 8.009, "c": 10.178, "beta": 108.57}, "sites": [["Cs", "2e", 0.1981, 0.25, 0.0339], ["Mn", "2e", 0.7896, 0.25, 0.2242], ["In", "2e", 0.2625, 0.25, 0.5641], ["I", "2e", 0.5659, 0.25, 0.3776], ["I", "2e", 0.6439, 0.25, 0.9435], ["I", "4f", 0.0308, 0.5057, 0.3017]], "relaxed_in": "r²SCAN+U+rVV10 (U = 1.7 eV on Mn)", "starting_structure": "a calculated one from the Alexandria database"}, "ground_state": {"method": "r²SCAN+U+rVV10", "program": "dft", "energy_above_hull_meV_per_atom": 50}, "notes_on_the_results": {"notes": ["By their coarse meshes of k-points, the list's energies can be several meV off.", "Spins are opposed in half of the Mn–Mn pairs at 6.64 Å and in half at 6.82 Å. The spins form alternating (110) layers, 5.4 Å apart. With its spins parallel, the net moment is 5.00 μB per formula unit, which counts the spin outside the spheres too.", "This is the lowest state found from 14 collinear starts. The list's distances and energies, per Mn, are from rougher runs with fewer k-points, on the structure relaxed from parallel spins. With the full k-points, and relaxed only where that promised a gain, this state lies 1.3 meV per Mn below parallel spins. Relaxing this order promised next to no gain, so its structure is the one to which the parallel start relaxed. The list leaves out further states, from −0.7 up.", "The ground state's band edges weren't searched for again with spin–orbit coupling, so its gap with that may be too wide."]}}